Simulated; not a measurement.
{"formula": "Na2LaYS4", "space_group": "P2/m", "property": "effective masses", "method": {"name": "r²SCAN without spin–orbit coupling or phonons, as the bare bands' conductivity masses, averaged over each edge's carriers at 300 K", "program": "The DFT code and BoltzTraP2 26.3.1", "known_error": "In our tests against HSE06 with spin–orbit coupling, r²SCAN's mean masses were 8% off for the electrons of 12 semiconductors and 13% off for the holes of nine, which were mostly too light."}, "notes": ["A carrier's mass is the harmonic mean over directions.", "The distance to the next band is the least at one k-point, among the states within 0.1 eV of the edge.", "Coordinates of k are in the reciprocal axes of the conventional cell.", "The remaining notes are on the crystal's structure and ground state.", "The gap in r²SCAN is typically 20 to 30% too narrow, by our tests."], "caution": "Some of these results are doubtful; see the notes after them.", "values": {"electron_mass_mₑ": 0.67, "electron_masses_by_direction_mₑ": {"at 8° from c": 0.56, "along b": 0.66, "at 8° from the normal to the bc plane": 0.85}, "electron_density_of_states_mass_mₑ": 0.85, "effective_density_of_conduction_states_at_300_K_per_cm3": 2e+19, "conduction_bottom_at": "zone-boundary point k = (0.5, 0.5, −0.5)", "distance_to_the_next_conduction_band_eV": 0.09, "hole_mass_mₑ": 1.7, "hole_masses_by_direction_mₑ": {"normal to the bc plane": 1.2, "along c": 2.0, "along b": 2.2}, "hole_density_of_states_mass_mₑ": 5.3, "effective_density_of_valence_states_at_300_K_per_cm3": 3.1e+20, "valence_top_at": "near k = (0, 0.15, 0)", "distance_to_the_next_valence_band_eV": 0.0}, "structure": {"cell": {"a": 7.034, "b": 4.099, "c": 7.109, "beta": 109.67}, "sites": [["Na", "1a", 0, 0, 0], ["Na", "1f", 0, 0.5, 0.5], ["La", "1e", 0.5, 0.5, 0], ["Y", "1g", 0.5, 0, 0.5], ["S", "2m", 0.2653, 0, 0.7431], ["S", "2n", 0.27, 0.5, 0.2671]], "relaxed_in": "r²SCAN", "starting_structure": "a calculated one from the Alexandria database"}, "ground_state": {"method": "r²SCAN", "program": "dft", "energy_above_hull_meV_per_atom": 12, "magnetic_order": "none"}, "notes_on_the_results": {"notes": ["The valence band comes within 0.02 eV of its top at a point near k = (0.07, 0.08, −0.23) too.", "HSE06 puts a band edge in another valley, so the masses may differ from these."]}, "run_times": {"this_property": ["r²SCAN single point with band energies, 3 runs (8 atoms, 54 k-points): from 8 s (bands at 1 k-point) to 20 s (bands at 78 k-points) on 4 vCPUs (Intel Xeon), summing to 37 s.", "r²SCAN single point with band energies, 4 runs (8 atoms, 54 k-points): from 7 s (bands at 320 k-points) to 14 s (bands at 263 k-points) on 16 vCPUs (Intel Xeon), summing to 41 s.", "BoltzTraP2, band interpolation and Boltzmann transport (8 atoms, 6 bands, 595 irreducible k-points): 27 s on 4 vCPUs (AMD EPYC).", "Together these used 15 vCPU-minutes."]}}